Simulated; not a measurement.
{"formula": "Mg2Pd3Cu", "space_group": "P-3m1", "property": "plasma frequency and Fermi velocity", "method": {"name": "r²SCAN", "program": "The DFT code and BoltzTraP2 26.3.1", "known_error": "In our tests on 28 metals, its plasma frequencies missed the measured ones by 13% in the median and were mostly too high, most of all in the magnets Fe and FeSn, at 1.7 and 2.6 times the measured."}, "notes": ["BoltzTraP2 interpolated the bands from 238 irreducible k-points. The sums over the Fermi surface are at 300 K, without spin–orbit coupling. The plasma frequency is Drude's, unscreened. All electrons are taken to have one mean free path λ, which isn't calculated. Correlations that make electrons heavier are left out."], "values": {"plasma_frequency_eV": 4.73, "rms_fermi_velocity_1e5_m_per_s": 6.17, "resistivity_times_mean_free_path_1e-16_ohm_m2": 16.1, "lowest_plasma_frequency_eV": 3.88, "highest_plasma_frequency_eV": 5.1, "resistivity_times_mean_free_path_along_best_axis_1e-16_ohm_m2": 14.4, "resistivity_times_mean_free_path_along_worst_axis_1e-16_ohm_m2": 20.7}, "structure": {"cell": {"a": 4.359, "c": 5.333}, "sites": [["Mg", "2d", "1/3", "2/3", 0.1768], ["Pd", "1a", 0, 0, 0], ["Pd", "2d", "1/3", "2/3", 0.6664], ["Cu", "1b", 0, 0, 0.5]], "relaxed_in": "r²SCAN", "starting_structure": "a calculated one from the Alexandria database"}, "ground_state": {"method": "r²SCAN", "program": "dft", "energy_above_hull_meV_per_atom": 0, "magnetic_order": "none"}, "notes_on_the_results": {"notes": ["The plasma frequency is 5.10 eV in the ab plane and 3.88 along c, with a root mean square of 4.73. On their own k-mesh, these sums have 0.33 states per eV and atom at the Fermi level.", "The resistivity times λ is 14.4 × 10⁻¹⁶ Ω m² in the ab plane and 20.7 along c, with a harmonic mean of 16.1."]}, "run_times": {"this_property": ["r²SCAN single point with band energies, 3 runs (6 atoms, 486 k-points): from 11 s (bands at 101 k-points) to 21 s (bands at 320 k-points) on 4 vCPUs (AMD EPYC), summing to 48 s.", "BoltzTraP2, band interpolation and Boltzmann transport, 2 runs (6 atoms): 13 s (5 bands, 238 irreducible k-points) and 14 s (4 bands, 101 irreducible k-points) on 4 vCPUs (AMD EPYC).", "Together these used 5.0 vCPU-minutes."]}}